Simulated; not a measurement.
{"formula": "MgZn2", "space_group": "P6_3/mmc", "property": "optical response and colour of a metal", "method": {"name": "r²SCAN", "program": "dft", "known_error": "In our tests on 21 metals, its reflectance near 633 nm missed the measured one by 4 percentage points in the median, but by 19 to 28 in copper, TiN and AuAl₂, and in an earlier test by 38 in VN."}, "notes": ["The spectrum is that of independent particles, without local fields or spin–orbit coupling. The free electrons' damping isn't calculated, but taken as 0.1 eV. The transitions between bands are smeared by 0.1 eV, and their lifetimes, which would smooth peaks and dips, are left out.", "A reflectance is a flat surface's at normal incidence, and the colour is that of its mirror reflection in daylight. They and ε are means over polarisations. The film is free-standing and has that mean ε, and the sunlight is AM1.5G. The sphere is far smaller than the wavelength, and a value for a range is a mean over photon energy.", "The lowest plasmon is taken as the first energy at which ε₁ rises through zero with an ε₂ under 2, or under 5 if that zero is sharp. The strongest peak of energy loss can lie far higher. Over 8 eV ε₁ often grazes zero, so the plasmon can be many eV wide, and another zero could have counted. Its energy hasn't been tested against measurement."], "structure": {"cell": {"a": 5.131, "c": 8.426}, "sites": [["Mg", "4f", "1/3", "2/3", 0.0625], ["Zn", "2a", 0, 0, 0], ["Zn", "6h", 0.8306, 0.6612, 0.25]], "relaxed_in": "r²SCAN", "starting_structure": "a calculated one from the Materials Project"}, "values": {"unscreened_plasma_energy_of_free_electrons_eV": 5.34, "polarisation_of_plasmon_and_onset": "none, as they are those of the mean ε", "lowest_plasmon_eV": 12.2, "interband_onset_eV": null, "reflectance_percent": {"450 nm": 80, "550 nm": 78, "633 nm": 78, "650 nm": 78}, "permittivity_at_633_nm": {"ε1": -31, "ε2": 41}, "interband_ε2": {"0.5 eV": 63, "0.75 eV": 68, "1 eV": 94, "1.25 eV": 70, "1.5 eV": 57, "2 eV": 38, "3 eV": 11, "5 eV": 2.0}, "plasmonic_quality_−ε1/ε2_at_633_nm": 0.77, "colour_CIELAB": {"L*": 91, "a*": 0, "b*": -1, "C*": 1}, "sunlight_absorbed_by_an_opaque_piece_percent": 23, "daylight_through_a_10_nm_film_percent": 10, "width_of_hyperbolic_range_eV": 0.0, "absorption_of_a_small_sphere_in_water_um2_per_um3": {"400 to 700 nm": 6.3, "700 to 1350 nm": 2.1}, "mean_interband_ε2_from_800_to_2500_nm": 71}, "ground_state": {"method": "r²SCAN", "program": "dft", "energy_above_hull_meV_per_atom": 0, "magnetic_order": "none"}, "notes_on_the_results": {"notes": ["The mean ε₁ first rises through zero at 0.69 eV, but with an ε₂ of 68 that is too damped to count as a plasmon. The lowest zero that is sharp, or has little loss, is the plasmon at 12.20 eV.", "Up to 8 eV, the mean ε₂ of the transitions between bands has a local peak of 94 at 1.0 eV. It is already over 1 at 0.3 eV, the lowest energy that is looked at, so no onset is given. A clear window, in which it stays under 1 just above the plasmon, is looked for only where the plasmon lies under 5 eV.", "The absorption of a small sphere of it in water has no strong, clear peak between 0.5 and 5 eV, but rises to 81 μm² per μm³ by 5 eV. The sphere's plasmon needs ε₁ near −3.5 and a small ε₂.", "From 0.67 eV to 1.00 eV, ε₁ is negative for one polarisation and positive for another. But to count as hyperbolic it has to be larger in size than ε₂ in both, and no such range is 0.05 eV wide. Within that stretch it comes nearest at 0.92 eV, where ε is 24 + 102i across c and −18 + 82i along c."]}, "run_times": {"this_property": ["r²SCAN single point with independent-particle optics (12 atoms, 405 k-points, 58 empty bands): 28 min on 4 vCPUs (AMD EPYC)."]}}